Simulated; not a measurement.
{"formula": "Mg10FeO11", "space_group": "P-1", "property": "magnetic ordering temperature, exchange couplings and magnons", "method": {"name": "r²SCAN+U (U = 2.5 eV on Fe) fit to collinear orders' energies, with a classical Monte Carlo", "program": "The DFT code and UppASD 6.0.2", "known_error": "On oxides and fluorides with a U it was mostly too low, and came within a quarter of the measured ordering temperature for 7 of 9 in our first test but only 1 of 11 in a second, where it gave 0.1 to 2 times the measured one, and it was far too high for a ferromagnetic iodide."}, "notes": ["These values belong to the calculated collinear order, which may well not be the real one, and another order would have others.", "The couplings are from the energies of collinear orders, with the relaxed crystal held. 14 runs were made, in cells of up to 44 atoms. The k-meshes have 24 to 36 points.", "The model leaves out anisotropy, which can hold a collinear order against a small gain.", "The Curie–Weiss temperature is much rougher than an ordering temperature, and can have the wrong sign where couplings compete.", "A coupling's neighbours are the number of such pairs that an atom of its first site has, on average.", "With the same couplings, quantum spins S would have mean-field and Curie–Weiss temperatures (S + 1)/S times as large as these classical ones.", "With a U the couplings and magnons may still be too strong. Classical spins order too low, which can hide that in the temperature.", "The remaining notes are on the crystal's structure and ground state.", "In our tests on oxides, the gap in r²SCAN with a U missed measured ones by 0.5 eV on average, and was about as often too wide as too narrow.", "r²SCAN+U can choose the wrong magnetic order, or give one to a crystal that really has none."], "caution": "Some of these results are doubtful; see the notes after them.", "values": {"curie_temperature_K": null, "mean_field_temperature_K": null, "curie_weiss_temperature_K": -1.2, "model_keeps_the_order": false, "magnon_bandwidth_meV": null, "mean_spins_with_what_they_induce_μB": {"Fe": 4.0}, "chief_couplings": [{"pair": "Fe–Fe", "distance_Å": 5.17, "neighbours": 2, "J_meV": 0.01}, {"pair": "Fe–Fe", "distance_Å": 6.64, "neighbours": 2, "J_meV": -0.16}, {"pair": "Fe–Fe", "distance_Å": 6.69, "neighbours": 2, "J_meV": 0.0}, {"pair": "Fe–Fe", "distance_Å": 7.31, "neighbours": 2, "J_meV": -0.01}, {"pair": "Fe–Fe", "distance_Å": 7.87, "neighbours": 2, "J_meV": 0.0}, {"pair": "Fe–Fe", "distance_Å": 7.9, "neighbours": 4, "J_meV": 0.0}]}, "structure": {"cell": {"a": 5.175, "b": 6.688, "c": 6.64, "alpha": 107.59, "beta": 104.72, "gamma": 97.42}, "sites": [["Mg", "2i", 0.0914, 0.8166, 0.3627], ["Mg", "2i", 0.1795, 0.6337, 0.7274], ["Mg", "2i", 0.2732, 0.4517, 0.0903], ["Mg", "2i", 0.3663, 0.2734, 0.4557], ["Mg", "2i", 0.4576, 0.0916, 0.8194], ["Fe", "1a", 0, 0, 0], ["O", "1f", 0.5, 0, 0.5], ["O", "2i", 0.0439, 0.9091, 0.6811], ["O", "2i", 0.1398, 0.7204, 0.0474], ["O", "2i", 0.2268, 0.544, 0.4089], ["O", "2i", 0.3167, 0.3613, 0.7717], ["O", "2i", 0.4219, 0.1867, 0.1406]], "relaxed_in": "r²SCAN+U (U = 2.5 eV on Fe)", "starting_structure": "a calculated one from the Alexandria database"}, "ground_state": {"method": "r²SCAN+U", "program": "dft", "energy_above_hull_meV_per_atom": 6, "magnetic_order": "ferromagnetic", "kind_of_order_is_decided_in_this_method": false}, "notes_on_the_results": {"notes": ["They are fitted to E = −Σ J e·e over pairs of unit vectors, so a positive J favours parallel spins. There are 7 couplings, out to 7.9 Å, which take in those of longer bonds. They have as many terms as there are energies, so nothing tests the fit. One of the orders lies 0.34 meV per spin below the calculated order.", "All of one atom's couplings add up to: Fe −0.30 meV.", "Cooled in UppASD, the model ends in another collinear order, 0.34 meV per spin below this order. In that state the Fe–Fe pairs at 6.64 Å that are parallel in this order have a mean cosine of −1.00, and the Fe–Fe pairs at 7.31 Å that are parallel in this order have a mean cosine of −1.00.", "In a classical Monte Carlo (UppASD) the cooled state orders at 0.58 K, against 1.4 K in mean field. Since that state isn't the collinear order that was calculated, neither of its temperatures is given as a value. In one direction its order has next to no stiffness, since its layers or chains are hardly coupled or since couplings cancel, and a lone layer or chain of such spins never quite orders. So the Monte Carlo's figure is only an estimate: the temperature at which the order spreads across the finite sample that was simulated, or across one of its layers. Whether and where the real crystal orders would depend on its anisotropy and on quantum fluctuations, which are left out.", "The remaining notes are on the crystal's structure and ground state.", "The lowest calculated mixture of competing phases rests on the fitted energy of Fe, with which that metal's compounds are usually off by 0.1 eV for each of its atoms, and seldom by over 0.3. Alloys and other metal-rich compounds of Fe are left out in r²SCAN+U, and one of them might lower the mixture.", "The magnetic order is undecided, since the lowest states are too close to rank with confidence."]}, "run_times": {"this_property": ["r²SCAN+U single point, 14 runs (44 atoms, spin-polarised): from 12 s (24 k-points) to 28 s (36 k-points) on 16 vCPUs (AMD EPYC), summing to 4.7 min.", "UppASD, classical Heisenberg Monte Carlo temperature scan with the model's ground state (1 spin and 7 couplings per cell, supercells of some thousands of spins): 44 s on 16 vCPUs (AMD EPYC).", "Together these used 87 vCPU-minutes."]}}